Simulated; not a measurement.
{"formula": "Ni2CoSe4", "space_group": "C2/m", "property": "surface energy and work function", "of": {"face": "(2 0 -1)", "termination": "Se, with Ni at 0.23 Å beneath it as cut"}, "method": {"name": "r²SCAN on a slab", "program": "dft", "known_error": "In our r²SCAN tests on four faces of Fe and Ni, work functions were 0.25 to 1.0 eV too low, and Fe's mean surface energy matched measurement; other magnets' are untested."}, "notes": ["The slab was started in the crystal's magnetic order, and no other was tried at the face.", "The surface stress is rough: in our test on one face of a metal, it went from 0.8 to 1.9 N/m with the mesh and the thickness.", "The moments are sizes, for each element's outermost atoms, however deep those lie. Each is within a sphere whose radius is about 0.4 of its atom's shortest bond, so a change in that bond at the face changes the value by that alone.", "The cut breaks 9.0 Ni–Se (2.46 Å) bonds per nm², for the two new faces together.", "The slab is bare and stoichiometric. A learned potential (PET-OMat) chose its cut and starting positions, from which r²SCAN relaxed it. A reconstruction may have been missed, and no other thickness was tried.", "The remaining notes are on the crystal's structure and ground state.", "Without a U, r²SCAN can turn an insulating sulfide or selenide with moments into a metal, as r²SCAN did GaV₄S₈ in our tests, though most such metals had no gap in HSE06 either.", "r²SCAN can give a metal moments that are too large, or that the real one lacks, and can choose the wrong order."], "caution": "Some of these results are doubtful; see the notes after them.", "values": {"surface_energy_J_per_m2": 0.31, "work_function_eV": 5.21, "tensile_surface_stress_averaged_over_directions_N_per_m": 2.0, "outer_atoms_move_out_from_slab_middle_A": {"Se": 0.0}, "moment_within_spheres_of_topmost_atoms_μB": {"Ni": 0.47, "Co": 1.04}, "their_moment_within_spheres_in_the_crystal_μB": {"Ni": 0.79, "Co": 1.05}}, "structure": {"cell": {"a": 11.957, "b": 3.628, "c": 6.164, "beta": 119.15}, "sites": [["Ni", "4i", 0.2649, 0, 0.285], ["Co", "2a", 0, 0, 0], ["Se", "4i", 0.117, 0, 0.4489], ["Se", "4i", 0.3681, 0, 0.0246]], "relaxed_in": "r²SCAN", "starting_structure": "a calculated one from the Materials Cloud three-dimensional crystals database, as copied in the data set Massive Atomic Diversity", "slab": {"atoms": 28, "thickness_A": 10.5, "surface_cell": {"a": 6.42, "b": 7.26, "gamma": 73.3}}}, "ground_state": {"method": "r²SCAN", "program": "dft", "energy_above_hull_meV_per_atom": 69, "magnetic_order": "antiferromagnetic"}, "notes_on_the_results": {"notes": ["Those differ slightly, which adds to the error of any difference between the runs, and can by itself fail a check.", "The atoms of so soft a crystal can stay where the learned potential left them, with forces under the limit, so the outer atoms' moves are unsure.", "The remaining notes are on the crystal's structure and ground state.", "The crystal lies 69 meV per atom above another structure of this formula, one built by analogy with a form of Ni₂CoS₄, in space group Imma.", "In its magnetic order, a distortion strains the crystal by up to 0.4%, which is averaged out in the structure that is given."]}, "run_times": {"this_property": ["The learned potential PET-OMat, first guess at the structure, which DFT may not use (14 atoms): 8 s on 4 vCPUs (AMD EPYC).", "The learned potential PET-OMat, screening and relaxations of candidate slabs, 3 runs (at most 96 atoms): from 1.7 min (1 face) to 5.0 min (15 faces) on 16 vCPUs, summing to 8.5 min.", "r²SCAN relaxation in a fixed cell, 4 runs (spin-polarised, cell with vacuum): from 1.7 min (28 atoms, 30 k-points, 5 steps) to 12 min (56 atoms, 18 k-points, 7 steps) on 16 vCPUs (AMD EPYC), summing to 28 min.", "r²SCAN single point, 8 runs (spin-polarised): from 88 s (14 atoms, 936 k-points) to 7.0 min (42 atoms, 72 k-points, cell with vacuum) on 16 vCPUs (AMD EPYC), summing to 32 min.", "r²SCAN relaxation in a fixed cell, with its SCF unconverged (56 atoms, 20 k-points, spin-polarised, cell with vacuum, 3 steps): 4.0 h on 16 vCPUs (AMD EPYC).", "r²SCAN relaxation in a fixed cell (56 atoms, 20 k-points, spin-polarised, cell with vacuum, 9 steps): 9.2 h on 32 vCPUs (Intel Xeon).", "Together these used 377 vCPU-hours.", "These runs were for 4 cuts of its faces together."]}}